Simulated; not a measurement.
{"formula": "Sc2FeAg", "space_group": "P4/mmm", "property": "phonon-limited electrical resistivity", "method": {"name": "An attempt at harmonic phonons and their coupling to the electrons by linear response in r²SCAN, without spin–orbit coupling, and then at the Boltzmann equation, whose result our own script scales to the converged plasma energy", "program": "dft", "known_error": "In our tests it gave 0.35 to 1.6 times the measured resistivities of 37 compounds, and typically 0.85 times."}, "notes": ["By Drude's formula, the resistivity is scaled from the plasma energy on the Fermi surface's mesh to the converged one. The mean free path isn't scaled, and its change with the mesh isn't given. With an eighth of the points on the mesh for the Fermi surface, the resistivity comes out within 1%, and the wire's differs by under 1%. The full mesh's density of states is within 3% of the converged one. The phonons' own mesh wasn't refined. At q = (0, 0, 0.5), q = (0.5, 0, 0), q = (0.5, 0, 0.5) and q = (0.5, 0.5, 0) in the reciprocal axes of the cell that is given, where a distortion would double the primitive cell, the phonons are merely interpolated, so an instability there could be missed.", "The remaining notes are on the crystal's structure and ground state.", "r²SCAN puts the magnetic metals Cr, Fe and Co too low in energy beside many of their compounds, so one that has been made can seem unstable, most of all where that element is among its competing phases.", "r²SCAN can give a metal moments that are too large, or that the real one lacks, and can choose the wrong order."], "caution": "Some of these results are doubtful; see the notes after them.", "structure": {"cell": {"a": 3.235, "c": 6.927}, "sites": [["Sc", "2g", 0, 0, 0.2232], ["Fe", "1c", 0.5, 0.5, 0], ["Ag", "1d", 0.5, 0.5, 0.5]], "relaxed_in": "r²SCAN", "starting_structure": "a calculated one from the Alexandria database"}, "values": {"resistivity_300K_microohm_cm": null}, "ground_state": {"method": "r²SCAN", "program": "dft", "energy_above_hull_meV_per_atom": 76, "magnetic_order": "ferromagnetic"}, "notes_on_the_results": {"notes": ["No value is given. The ground state has moments, which a run in PBEsol didn't keep, and this calculation is of the crystal without them.", "The run's numbers follow all the same. They may be far off.", "The DFT code relaxed the crystal again in r²SCAN, where its volume is 4.0% smaller and its cell's proportions change by 5%. Linear response gave its harmonic phonons and their coupling to the electrons, on a mesh that stands for a supercell 12 Å wide. The electrons' smearing of 0.4 eV, with which the phonons were calculated, can hide a weak charge-density wave. For the sums over the Fermi surface, the phonons and their coupling were interpolated onto a much denser mesh.", "By the Boltzmann equation, phonons give a perfect crystal 12.3 μΩ cm at 300 K, as the inverse of its mean conductivity. It is 17.8 in the plane of a and b, and 7.60 along c.", "Carriers, in r²SCAN: a plasma energy of 4.74 eV, 0.49 states per eV per atom at the Fermi level, and a root mean square speed of 0.55 × 10⁶ m/s. The plasma energy is a root mean square over directions. It is 4.09 in the plane of a and b, and 5.82 along c.", "Scattering: λ = 0.23, and λ_tr = 0.24 with each collision counted by how much it turns the current. Half of λ_tr comes from phonons under 10.9 meV. The lifetime, by Drude's formula, is 17.7 fs.", "In μΩ cm, the resistivity is 1207 λ_tr over the square of the plasma energy in eV, times 0.96 for how fully 300 K excites the phonons, and times 0.98 for the rest: the current favours the states that scatter least, and the bands change within kT of the Fermi level. With only the temperature and the phonons' excitation changed, as in Ziman's formula, it rises by 0.358% per K at 300 K, and falls to 2.15 μΩ cm at 77 K, where that formula errs high. Half of the resistivity at 77 K comes from phonons under 10.3 meV.", "The mean free path, weighted by the current, is 11.3 nm. A square wire 8 nm wide along c, the best of three directions at right angles, would have 14.1 μΩ cm, if its walls scatter every electron diffusely. Wires in other directions may differ: in our two tests on cubic metals, they gave up to 7% more in NiAl, and about twice as much in ReO₃."]}, "run_times": {"this_property": ["r²SCAN single point (4 atoms, 128 k-points): 3 s on 4 vCPUs (AMD EPYC).", "r²SCAN relaxation (4 atoms, 512 k-points, 7 steps): 7 s on 4 vCPUs (AMD EPYC).", "r²SCAN relaxation (4 atoms, 3,072 k-points, 4 steps): 10 s on 16 vCPUs (Intel Xeon).", "r²SCAN DFPT electron–phonon coupling with its ground state, Boltzmann resistivity and Eliashberg equations (4 atoms, 486 k-points, 18-point q-mesh, 18,000-point fine k- and q-mesh): 16 min on 16 vCPUs (AMD EPYC).", "Together these used 4.2 vCPU-hours."]}}